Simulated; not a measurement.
{"formula": "CuPdGaO4", "space_group": "Imma", "property": "refractive index and optical absorption", "method": {"name": "r²SCAN by independent particles, moved to HSE06's gap, without excitons, local fields, phonons or spin–orbit coupling", "program": "dft", "known_error": "In our tests on 54 crystals with direct gaps over 1.2 eV, it missed the refractive index measured below the gap by 3% on average, while Abbe numbers were about a quarter too high, and absorption near the edge was often only half the measured."}, "notes": ["The onsets share the error of HSE06's gap. We have no test on such crystals, and in our tests on nine compounds of Pd, Pt or Ir without moments, none an oxide, fluoride or chloride, HSE06 missed the measured gap by 0.3 eV on average, either way.", "Coordinates of k are in the reciprocal axes of the conventional cell.", "The remaining notes are on the crystal's structure and ground state.", "r²SCAN binds monovalent Cu in oxides too weakly against divalent Cu and the metal, by about 0.1 eV for each Cu atom in our test against measurement. So it makes Cu₂O unstable against CuO and Cu, though the real one is stable.", "r²SCAN puts Cu's and Ag's filled d levels too high, so such a compound's gap is typically 0.8 to 1.5 eV too narrow, and can close."], "caution": "Some of these results are doubtful; see the notes after them.", "structure": {"cell": {"a": 5.896, "b": 6.055, "c": 8.453}, "sites": [["Cu", "4e", 0, 0.25, 0.6293], ["Pd", "4a", 0, 0, 0], ["Ga", "4c", 0.25, 0.25, 0.25], ["O", "8h", 0, 0.0301, 0.2406], ["O", "8i", 0.2332, 0.25, 0.0125]], "relaxed_in": "r²SCAN", "starting_structure": "a calculated one from the Alexandria database"}, "values": {"refractive_index_at_long_wavelengths": 3.55, "electronic_permittivity": 12.6, "refractive_index_at_589_nm": 3.94, "refractive_index_at_589_nm_by_polarisation": {"along a": 4.59, "along b": 3.26, "along c": 3.86}, "birefringence_at_long_wavelengths": 0.702, "birefringence_at_589_nm": 1.335, "abbe_number": null, "onset_of_direct_absorption_at_1_per_μm_eV": 1.15, "onset_above_band_gap_eV": 0.38, "onset_of_direct_absorption_at_10_per_μm_eV": 1.29, "direct_absorption_at_589_nm_per_μm": 59, "efficiency_of_an_ideal_solar_cell_0.5_μm_thick_by_direct_absorption_percent": 18.8}, "ground_state": {"method": "r²SCAN", "program": "dft", "energy_above_hull_meV_per_atom": 56, "magnetic_order": "none"}, "notes_on_the_results": {"notes": ["Every transition is moved up by 0.66 eV, which makes the least direct gap 1.09 eV, as in HSE06. The band gap in HSE06 is 0.77 eV, and without phonons nothing is absorbed between the two.", "The transition across r²SCAN's least direct gap, at the zone-boundary point k = (0, 0, 1), is forbidden or nearly so: its Kane energy 2|p|²/m is under 0.01 eV. No transition at that point up to 3.0 eV higher has a mean Kane energy of 1 eV.", "The polarisations' onsets lie close together: their spread, from where one reaches 1 per μm to where all do, is 0.04 eV.", "Up to 8 eV, the mean ε₂, smoothed by 0.1 eV, has peaks of 20 at 1.7 eV, 21 at 2.2 eV and 7.8 at 5.3 eV.", "Light of 589 nm lies above the direct gap, so the index there is the real part of a complex one, which we haven't tested and which can change fast with the wavelength. The mean index doesn't rise from 656 nm to 486, where it is 3.40 and 1.29, so it has no Abbe number.", "Sunlight (AM1.5G) offers 56.7 mA/cm² above the band gap of 0.77 eV, of which a film 500 nm thick on a mirror, with no reflection at its front, absorbs 42.7 by direct transitions. With only the radiative loss of a perfect absorber with that gap, a film's efficiency would be 18.8%. That is as uncertain as the absorption near the edge.", "The shift exceeds the gap that it corrects, so the strength of the absorption near the edge is uncertain.", "Spin–orbit coupling, which is left out, narrows the least direct gap by 0.05 eV, and may move the onsets by as much."]}, "run_times": {"this_property": ["HSE06 single point with band energies (14 atoms, 5×5×5 k-mesh, bands at 6 k-points): 44 s on 16 vCPUs (Intel Xeon).", "HSE06 single point (14 atoms, 5×5×5 k-mesh): 28 s on 16 vCPUs (Intel Xeon).", "r²SCAN single point with independent-particle optics (14 atoms, 6×6×6 k-mesh, 121 bands, k·p interpolation between the k-points): 2.4 min on 4 vCPUs (Intel Xeon).", "r²SCAN single point with independent-particle optics (14 atoms, 6×6×6 k-mesh, 1 k-point for the optics, 27 empty bands): 38 s on 4 vCPUs (Intel Xeon).", "Together these used 31 vCPU-minutes."]}}